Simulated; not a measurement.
{"formula": "SrGa2As2", "space_group": "P2/m", "property": "vacancy", "of": {"defect": "Sr vacancy", "site": ["Sr", "1g", 0.5, 0, 0.5], "charge": 0}, "method": {"name": "r²SCAN supercell, relaxed in a fixed cell", "program": "dft", "known_error": "In 25 pure metals the vacancy's energy was 0.3 eV from the measured one on average and up to 1.1 eV off, and five vacancies other than O's in compounds with a gap were 0.2 to 1.1 eV too low; no alloy or metallic compound was checked, and of magnetic compounds only two oxides, whose O vacancies were 0.3 and 0.9 eV too high."}, "notes": ["It is in a supercell of 60 atoms that repeats every 10.4 Å.", "In the compound the chemical potential of Sr is at most its element's, and wherever it is lower, the vacancy costs less by as much.", "This functional tends to spread holes that may really be localised, with a distortion and a deep level, and no starting structure was made to localise a single one.", "Only the neutral defect was calculated, though in a crystal with a gap a charged one may cost less.", "An element's sites are numbered in the order in which the structure lists them."], "caution": "Some of these results are doubtful; see the notes after them.", "structure": {"cell": {"a": 9.621, "b": 4.056, "c": 12.559, "beta": 95.84}, "sites": [["Sr", "1a", 0, 0, 0], ["Sr", "1g", 0.5, 0, 0.5], ["Sr", "2n", 0.2011, 0.5, 0.2758], ["Ga", "2m", 0.1077, 0, 0.5633], ["Ga", "2m", 0.4, 0, 0.0533], ["Ga", "2n", 0.196, 0.5, 0.8238], ["Ga", "2n", 0.3932, 0.5, 0.7198], ["As", "2m", 0.0522, 0, 0.7576], ["As", "2m", 0.4504, 0, 0.2536], ["As", "2n", 0.244, 0.5, 0.0236], ["As", "2n", 0.2594, 0.5, 0.5343]], "relaxed_in": "r²SCAN", "starting_structure": "a calculated one from the Materials Project"}, "values": {"formation_energy_with_its_atom_put_in_its_element_eV": 2.98, "the_same_with_no_atom_moved_eV": 3.19, "element_as": "fcc Sr (space group Fm-3m, ferromagnetic in r²SCAN, unlike the real metal; the moments lower that metal by about 8 meV per Sr atom)", "change_of_net_moment_muB": 0.0}, "ground_state": {"method": "r²SCAN", "program": "dft", "energy_above_hull_meV_per_atom": 0, "magnetic_order": "none"}, "notes_on_the_results": {"notes": ["Of the sites that DFT relaxed, the cheapest is Sr2.", "Relaxing moves the nearest atoms: 6 As by 0.01 Å inwards on average; 4 Ga by 0.06 Å inwards.", "The crystal's gap in r²SCAN is 0.59 eV, and the vacancy leaves 2.0 holes in the valence band or near it. Electrons or holes crowd the band of so small a cell, and an estimate of that, 0.60 eV, has been taken off the energy. Even so, the vacancy's energy can lie 0.5 eV from a lone one's.", "A learned potential (PET-OMat) gave DFT its first guesses, and found no other low minimum by pushing the atoms around this vacancy. 12 further starting structures for DFT had a new bond between two of the vacancy's anions. Those gave no clearly lower form. Also relaxed: Sr1, 0.01 eV higher, but 0.15 eV lower without our estimates for crowded bands (its largest move is Sr's 0.09 Å); Sr3, 0.15 eV higher (its largest move is Sr's 0.13 Å).", "The remaining notes are on the crystal's structure and ground state.", "At its size, the gap in r²SCAN is typically 20 to 40% too narrow, by our tests, and can be under half the real one."]}, "run_times": {"this_property": ["The learned potential PET-OMat, relaxations of a supercell with a vacancy (59 atoms, 3 defect positions): 54 s on 16 vCPUs (AMD EPYC).", "r²SCAN relaxation in a fixed cell, 16 runs (8 k-points): from 43 s (59 atoms, 7 steps) to 2.9 min (59 atoms, 9 steps) on 16 vCPUs, summing to 24 min.", "r²SCAN single point, 36 runs (59 atoms): from 16 s (8 k-points) to 3.2 min (36 k-points) on 16 vCPUs, summing to 56 min.", "r²SCAN single point, 2 runs (20 atoms): 18 s (24 k-points) and 51 s (108 k-points) on 4 vCPUs (Intel Xeon 6975P-C).", "Together these used 22 vCPU-hours.", "Its runs, timed or not, include those on the perfect crystal, but not any shared ones behind its element's energy."]}}